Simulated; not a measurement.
{"property": "migration barrier, by several methods", "host": "CaF2", "host_structure": "fluorite-type", "defect": "interstitial Na", "charge": 1, "unpaired_electrons": 0, "definition": "The highest point of the lowest path that was found on which the guest can travel without end in at least one direction, counted from the defect's lowest form (a form is a relaxed local minimum), at a fixed charge and spin. As for diffusion in equilibrium, the path needn't pass through that form, though a guest that starts there has to get out of it first. The guest may take a host atom's site while that atom stays beside it (within 3.3 Å for the lowest form, unless the path has a lower one, and about 4.7 Å on the way, or 0.3 Å more in the larger cell). It leaves out the energy to form the defect, and any trapping at others. That path is r²SCAN's, for travel in all three dimensions. Only this charge was tried. It needn't be the stable one at a given Fermi level.", "in_every_method": "The structures are r²SCAN's, in fixed supercells on the host's r²SCAN lattice, and the other methods' values are at those. A method shares the doubts of those that it builds on. There is no zero-point, thermal or spin–orbit term, and the two functionals have no added dispersion term. The values are for supercells with no spin polarisation, and a state with opposite moments on two parts of the defect can be lower. A charged cell has a uniform background, and no correction, which would nearly cancel in a barrier.", "check_against_measurements": "Only the two functionals were set against measurements of anything like this defect. The search can miss a lower form or path, which no later method would mend, and a measured barrier can include trapping or be along a harder direction.", "methods": [{"method": "r²SCAN", "program": "dft", "how": "Plane-wave PAW DFT, on the host's r²SCAN lattice, with the supercell fixed and all atoms free. Forms were relaxed from many starts and joined by climbing-image elastic bands, in r²SCAN at 420 eV, in 81 sites with one mean-value k-point. The search then went on from its low forms and hops in 324 sites with the Γ point. In all it took 68 relaxations and 40 bands in r²SCAN. r²SCAN's barrier is from single points on the deciding structures, at 520 eV with one mean-value k-point. Those runs were made earlier, and aren't among the times below.", "known_error": "It missed 10 loosely measured barriers of interstitials, most in nitrides, by 0.43 eV on average (at worst 1.15 too low).", "barrier_eV": 2.54}, {"method": "HSE06", "program": "dft", "how": "r²SCAN's value, plus the change from r²SCAN to HSE06 in self-consistent single points, in 81 sites at 520 eV with one mean-value k-point.", "known_error": "With its own structures it did about as well as r²SCAN on those.", "barrier_eV": 2.49}, {"method": "RPA+ on r²SCAN's orbitals", "program": "dft", "how": "r²SCAN's value, plus the change from r²SCAN to exact exchange with random-phase correlation and a local short-range correction, evaluated once on r²SCAN's orbitals. That is for the whole cell of 81 sites at 500 eV, without the cores' correlation, at the one k-point (½, ½, 0).", "known_error": "It wasn't checked on this sort of defect, and was no nearer than r²SCAN to other guests' measured barriers. Another k-point moved its change by up to 0.24 eV in a test with a small gap, and by 0.03 or less in four others.", "barrier_eV": 2.66, "each_run_with_its_scf": ["18.1 minutes on 32 vCPUs, with 21 GiB", "15.8 minutes on 32 vCPUs, with 21 GiB"]}, {"method": "RPA+ on HSE06's orbitals", "program": "dft", "how": "HSE06's value, plus the change from HSE06 to exact exchange with random-phase correlation and a local short-range correction, evaluated once on HSE06's orbitals. That is for the whole cell of 81 sites at 500 eV, without the cores' correlation, at the one k-point (½, ½, 0).", "known_error": "It wasn't checked on this sort of defect, and was no nearer than r²SCAN to other guests' measured barriers. Other k-points moved its change by up to 0.05 eV in five hops in Si and Ge.", "barrier_eV": 2.63, "each_run_with_its_scf": ["20.0 minutes on 32 vCPUs, with 30 GiB", "20.5 minutes on 32 vCPUs, with 30 GiB"]}, {"method": "CCSD(T) embedded in RPA+", "program": "dft", "how": "The value in RPA+ on HSE06's orbitals, plus the change when coupled cluster with singles, doubles and perturbative triples replaces it for a region around the defect, in the same cell and at the same k-point. It keeps about 8 to 11 virtual natural orbitals for each occupied one, with an MP2 correction for more. The rest of the crystal stays in RPA+.", "known_error": "It wasn't checked on this sort of defect, and was no nearer than r²SCAN to other guests' measured barriers. A larger region or more virtual orbitals moved it by up to 0.03 eV in five simple closed-shell hops.", "why_null": "It wasn't run, since a region of whole shells, with all the nearest neighbours of the atoms that change, would have over about 48 occupied orbitals, the limit that was set for these machines' memory.", "barrier_eV": null}], "structures": {"about": "r²SCAN's places in the smaller cell, in Å, of the atoms near the change, at the minimum and then at the saddle, where like atoms are paired by nearness. The saddle needn't lie beside the minimum, so the arrows needn't show a single hop, and an atom's periodic image may be nearer to the guest than the place that is shown.", "unit_cell_ang": [[5.439, 0.0, 0.0], [0.0, 5.439, 0.0], [0.0, 0.0, 5.439]], "supercell_ang": [[0.0, 8.158, 8.158], [8.158, 0.0, 8.158], [8.158, 8.158, 0.0]], "atoms": ["Na 0.00 0.00 0.00 → -0.95 -1.04 -1.67", "F -1.33 -1.32 -1.32 → -2.14 -2.13 -0.58", "F 1.33 -1.32 -1.32 → 1.09 -1.30 -1.42", "F -1.32 1.33 -1.32 → -1.29 1.02 -1.43", "F -1.36 -1.36 -4.08 → -1.29 -1.29 -3.73", "F -1.32 -1.32 1.33 → -1.29 -1.30 1.51", "F 1.32 1.33 -1.32 → 1.41 1.41 -1.44", "F 1.33 -1.32 1.33 → 1.38 -1.40 1.31", "F -1.32 1.33 1.33 → -1.39 1.38 1.31", "F 1.33 1.33 1.33 → 1.35 1.35 1.32", "Ca -2.72 -2.72 -2.72 → -2.87 -2.85 -2.70", "Ca -2.86 0.00 0.00 → -2.87 -0.01 0.14", "Ca 0.00 0.00 -2.86 → 0.34 0.35 -3.07", "Ca 0.00 -2.86 0.00 → -0.01 -2.88 0.16", "F -1.36 -4.08 -1.36 → -1.29 -4.23 -1.41", "F -4.08 -1.36 -1.36 → -4.24 -1.30 -1.42", "Ca 0.00 0.00 2.86 → 0.02 0.02 2.75", "Ca 2.86 0.00 0.00 → 2.72 0.01 0.01", "Ca 0.00 2.86 0.00 → 0.01 2.71 0.02", "F -4.08 -4.08 -1.36 → -4.11 -4.11 -1.34", "F -4.08 -1.36 1.37 → -4.11 -1.37 1.40", "F -1.36 -4.08 1.37 → -1.38 -4.12 1.40"]}, "run_times": ["r²SCAN single point, in the DFT code, 2 runs (82 atoms): 9 to 10 s each on 16 vCPUs (AMD EPYC).", "HSE06 single point, in the DFT code, 2 runs (82 atoms): 44 to 45 s each on 16 vCPUs (AMD EPYC).", "RPA+ single point on r²SCAN's orbitals, in the DFT code, 2 runs (82 atoms): 949 to 1,084 s each on 32 vCPUs (AMD EPYC).", "RPA+ single point on HSE06's orbitals, in the DFT code, 2 runs (82 atoms): 1,201 to 1,233 s each on 32 vCPUs (AMD EPYC)."]}